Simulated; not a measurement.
{"formula": "KTl2MgF5", "space_group": "Immm", "property": "refractive index and optical absorption", "method": {"name": "r²SCAN by independent particles, moved to HSE06's gap, without excitons, local fields, phonons or spin–orbit coupling", "program": "dft", "known_error": "In our tests on 54 crystals with direct gaps over 1.2 eV, it missed the refractive index measured below the gap by 3% on average, while Abbe numbers were about a quarter too high, and absorption near the edge was often only half the measured."}, "notes": ["If p, d or f levels of Tl form a band edge, spin–orbit coupling mixes them, which can brighten a weak or forbidden transition, though not one that parity forbids, and can shrink the spread between polarisations.", "The onsets share the error of HSE06's gap. In our tests on ten halides of Tl or Pb, HSE06 without spin–orbit coupling missed the measured gap by 0.3 eV on average, either way.", "In our tests on five halides of Tl or Pb, HSE06's gap with the coupling was 0.4 to 1.0 eV narrower than the measured one.", "Coordinates of k are in the reciprocal axes of the conventional cell.", "The remaining notes are on the crystal's structure and ground state.", "Without spin–orbit coupling, the gap in r²SCAN of a halide of Tl or Pb is typically about 10% too narrow.", "With spin–orbit coupling a gap in r²SCAN is usually too narrow, so it needn't be nearer the real one than the gap without."], "caution": "Some of these results are doubtful; see the notes after them.", "structure": {"cell": {"a": 3.884, "b": 6.016, "c": 13.283}, "sites": [["K", "2a", 0, 0, 0], ["Tl", "4j", 0.5, 0, 0.292], ["Mg", "2c", 0.5, 0.5, 0], ["F", "2d", 0.5, 0, 0.5], ["F", "8l", 0, 0.232, 0.3928]], "relaxed_in": "r²SCAN", "starting_structure": "a calculated one from the Alexandria database"}, "values": {"refractive_index_at_long_wavelengths": 1.76, "electronic_permittivity": 3.1, "refractive_index_at_589_nm": 1.81, "refractive_index_at_589_nm_by_polarisation": {"along a": 1.85, "along b": 1.82, "along c": 1.75}, "birefringence_at_long_wavelengths": 0.081, "birefringence_at_589_nm": 0.104, "abbe_number": 23, "onset_of_direct_absorption_at_1_per_μm_eV": 4.67, "onset_above_band_gap_eV": 0.24, "onset_of_direct_absorption_at_10_per_μm_eV": 4.72, "direct_absorption_at_589_nm_per_μm": 0, "efficiency_of_an_ideal_solar_cell_0.5_μm_thick_by_direct_absorption_percent": 0.0}, "ground_state": {"method": "r²SCAN", "program": "dft", "energy_above_hull_meV_per_atom": 55, "magnetic_order": "none"}, "notes_on_the_results": {"notes": ["Every transition is moved up by 0.62 eV, which makes the least direct gap 4.57 eV, as in HSE06. The band gap in HSE06 is 4.42 eV, and without phonons nothing is absorbed between the two.", "The transition across r²SCAN's least direct gap, at the zone-boundary point k = (0.5, 0.5, 0), is forbidden or nearly so: its Kane energy 2|p|²/m is under 0.01 eV. The first transition at that point whose mean Kane energy is 1 eV or more lies 0.16 eV higher.", "Some polarisation reaches 1 per μm at 4.65 eV, and at 5.07 eV all of them do, a spread of 0.42 eV. By axis, it is first reached at 4.65 eV along a, 4.67 eV along b and 5.07 eV along c.", "Up to 12 eV, the mean ε₂, smoothed by 0.1 eV, has peaks of 4.4 at 5.4 eV and 2.9 at 8.3 eV.", "Spin–orbit coupling, which is left out, narrows the least direct gap by 0.15 eV, and may move the onsets by as much."]}, "run_times": {"this_property": ["HSE06 single point with band energies (9 atoms, 45 k-points, bands at 7 k-points): 16 s on 16 vCPUs (Intel Xeon).", "r²SCAN single point with independent-particle optics (9 atoms, 135 k-points, 72 bands, k·p interpolation between the k-points): 38 s on 4 vCPUs (Intel Xeon).", "r²SCAN single point with independent-particle optics (9 atoms, 135 k-points, 1 k-point for the optics, 18 empty bands): 14 s on 4 vCPUs (Intel Xeon).", "Together these used 7.7 vCPU-minutes."]}}